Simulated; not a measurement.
{"formula": "Sc2AgGa2", "space_group": "P4/mbm", "property": "relaxed structure and formation energy", "method": {"name": "r²SCAN", "program": "dft", "known_error": "On alloys and other crystals with few anions or none in our tests, it missed measured formation enthalpies by 0.05 eV per atom and volumes by 1.5% on average. Its competing phases and elements may have used any of our builds. Put on one zero, their energies agreed within 0.13 meV per atom in nine of ten, but about one magnetic run in fifty ended in another state."}, "notes": ["A learned potential took the relaxation's first steps, and DFT finished it. No distortion of lower symmetry was looked for, except any that an order of spins or orbitals brings, so the crystal may be unstable against one.", "The hull is built from a list of measured and predicted phases of these elements, in the same method. Most of those were relaxed by a learned potential and then loosely by DFT, which in a few left the potential's cell as it was.", "In our tests the cohesive energies of 22 transition metals missed by 0.4 eV per atom on average, and a compound carries its elements' errors in proportion.", "The states at the Fermi level are averaged over about 0.1 eV.", "The formation energy is relative to hcp Sc (ferromagnetic in r²SCAN, unlike the real metal; the moments lower that metal by about 40 meV per Sc atom), fcc Ag and α-Ga.", "Our list of phases has no other structure of this formula, so none was compared."], "structure": {"cell": {"a": 6.753, "c": 4.134}, "sites": [["Sc", "4g", 0.1676, 0.6676, 0], ["Ag", "2b", 0, 0, 0.5], ["Ga", "4h", 0.3669, 0.8669, 0.5]], "relaxed_in": "r²SCAN", "before_relaxation": {"source": "a calculated one from the Open Quantum Materials Database", "space_group": "P4/mbm", "cell": {"a": 6.839, "c": 4.105}, "sites": [["Sc", "4g", 0.1673, 0.6673, 0], ["Ag", "2b", 0, 0, 0.5], ["Ga", "4h", 0.3668, 0.8668, 0.5]]}}, "values": {"formation_energy_eV_per_atom": -0.562, "energy_above_hull_meV_per_atom": 0, "cohesive_energy_eV_per_atom": 3.88, "band_gap_eV": 0.0, "states_at_fermi_level_per_eV_per_atom": 0.61, "unenhanced_sommerfeld_coefficient_mJ_per_K2_per_mol_of_atoms": 1.43, "density_g_per_cm3": 5.94, "volume_Å3_per_atom": 18.85, "magnetic_order": "none", "dimensions_of_bonding": 3, "is_polar": false, "nearest_neighbours_Å": {"Ga–Ga": 2.54, "Ag–Ga": 2.64, "Sc–Ga": 2.81}, "neighbours": {"Sc": "6 Ga (2 at 2.81 and 4 at 2.91 Å), 5 Sc (1 at 3.20 and 4 at 3.56 Å) and 4 Ag at 3.25 Å", "Ag": "4 Ga at 2.64 Å and 8 Sc at 3.25 Å [cuboctahedron]", "Ga": "1 Ga at 2.54 Å, 2 Ag at 2.64 Å and 6 Sc (2 at 2.81 and 4 at 2.91 Å)"}, "lowest_mixture_of_other_formulas": [{"formula": "ScAgGa", "space_group": "Imm2", "share_of_atoms": 0.6, "formation_energy_eV_per_atom": -0.474, "structure_is_by_analogy": true}, {"formula": "ScGa", "space_group": "Cmcm", "share_of_atoms": 0.4, "formation_energy_eV_per_atom": -0.683, "structure_is_from": "the Materials Project"}], "energy_above_that_mixture_meV_per_atom": -4}, "notes_on_the_results": {"notes": ["The relaxed crystal is itself among the listed phases, one from OQMD.", "No lower state came from starting with parallel or opposed spins. The first, coarse run had moments, which died in the relaxation."]}, "run_times": {"relaxation_and_ground_state": ["The learned potential PET-MAD, first guess at the structure, which DFT may not use (10 atoms): 15 s on 4 vCPUs (AMD EPYC).", "r²SCAN single point, 9 runs (10 atoms): from 9 s (160 k-points, light settings) to 26 s (160 k-points, spin-polarised, light settings) on 4 vCPUs (AMD EPYC), summing to 2.2 min.", "r²SCAN single point, 3 runs (20 atoms, 96 k-points, spin-polarised, light settings): 9 to 12 s each on 16 vCPUs (AMD EPYC), summing to 32 s.", "r²SCAN relaxation, 3 runs (10 atoms, 5 steps): from 13 s (192 k-points, spin-polarised) to 15 s (504 k-points) on 16 vCPUs (AMD EPYC), summing to 42 s.", "r²SCAN single point with band energies (10 atoms, 224 k-points, bands at 138 k-points): 10 s on 16 vCPUs (AMD EPYC).", "Together these used 32 vCPU-minutes."]}}